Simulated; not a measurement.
{"formula": "LaNiIrGe2", "space_group": "P4/nmm", "property": "band gap", "method": {"name": "HSE06, without phonons or spin–orbit coupling", "program": "dft", "known_error": "In our tests HSE06 closed several narrow gaps, of up to 0.3 eV, and an optical one of 0.75 eV. A zero can also be false where the real crystal has a lower symmetry."}, "values": {"band_gap_eV": 0.0, "band_gap_with_spin_orbit_eV": null}, "structure": {"origin_choice": 2, "cell": {"a": 4.21, "c": 9.97}, "sites": [["La", "2c", 0.25, 0.25, 0.26], ["Ni", "2c", 0.25, 0.25, 0.6204], ["Ir", "2a", 0.75, 0.25, 0], ["Ge", "2b", 0.75, 0.25, 0.5], ["Ge", "2c", 0.25, 0.25, 0.8642]], "relaxed_in": "r²SCAN", "starting_structure": "a guess, made by putting other elements into another crystal's structure, and relaxing or resizing it with learned potentials"}, "ground_state": {"method": "r²SCAN", "program": "dft", "energy_above_hull_meV_per_atom": 0, "band_gap_eV": 0.0, "band_gap_with_spin_orbit_eV": 0.0, "magnetic_order": "none"}, "notes_on_the_results": {"notes": ["HSE06 with spin–orbit coupling wasn't run, since so plain a metal would have no gap with it either."]}, "run_times": {"this_property": ["HSE06 single point with band energies (10 atoms, 147 k-points, bands at 11 k-points): 38 s on 16 vCPUs (AMD EPYC)."]}}